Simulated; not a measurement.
{"formula": "Y8Te", "space_group": "P-62m", "property": "Bader charges", "method": {"name": "r²SCAN, with Bader's analysis of the density", "program": "our DFT code", "known_error": "In our tests on over 100 crystals, our DFT code's and VASP's mean charges of an element differed by 0.01 e in the median, and by about 0.3 e at most, in perchlorates, where our DFT code's match a calculation with all the electrons."}, "notes": ["Sites are numbered by element in the order of the structure's list, and are given only where an element's atoms differ by 0.05 e or more.", "A Bader charge is not an oxidation state: in a salt it's usually smaller, and in an alloy it also counts how the atoms share the space.", "Our own script averages the atoms' charges, and gives any maximum of the density on a bond between two like atoms of a non-metal or metalloid to those atoms.", "The values leave out spin–orbit coupling."], "caution": "Some of these results are doubtful; see the notes after them.", "structure": {"cell": {"a": 9.306, "c": 3.854}, "sites": [["Y", "2c", "1/3", "2/3", 0], ["Y", "3f", 0.2682, 0, 0], ["Y", "3g", 0.6104, 0, 0.5], ["Te", "1b", 0, 0, 0.5]], "relaxed_in": "r²SCAN", "starting_structure": "a calculated one from the Open Quantum Materials Database"}, "values": {"mean_charges_e": null}, "ground_state": {"method": "r²SCAN", "program": "our DFT code", "energy_above_hull_meV_per_atom": 16, "magnetic_order": "antiferromagnetic"}, "notes_on_the_results": {"notes": ["A run for this analysis departs from the ground state's: a moment differs by 0.23 μB. So one of the two isn't converged, or they are in different states. For that reason its figures, which follow, don't count as the crystal's values.", "Bader charges, in e, as each element's mean: Y +0.31 and Te −1.71.", "The density has maxima away from the nuclei, whose 0.73 electrons per formula unit belong to no atom.", "Where an element's atoms differ, their charges by site are: Y1 −0.46, Y2 +0.59 and Y3 +0.54.", "The atoms' regions have mean volumes, in Å³, of: Y 30.3 and Te 39.9. They leave out 2% of the cell, where the density is under 0.001 electrons per bohr³ or belongs to no atom.", "The remaining notes are on the crystal's structure and ground state.", "DFT often gives a metal weak moments that the real one lacks, so this one's may not be real."]}, "run_times": {"this_property": ["Our DFT code, r²SCAN single point with Bader charges, 2 runs (9 atoms, 351 k-points, spin-polarised): 66 to 85 s each on 16 vCPUs (AMD EPYC)."]}}